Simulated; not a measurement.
{"formula": "La2CuHfS5", "space_group": "Cmc2_1", "property": "plasma frequency and Fermi velocity", "method": {"name": "r²SCAN", "program": "The DFT code and BoltzTraP2 26.3.1", "known_error": "In our tests on 28 metals, its plasma frequencies missed the measured ones by 13% in the median and were mostly too high, most of all in the magnets Fe and FeSn, at 1.7 and 2.6 times the measured."}, "notes": ["BoltzTraP2 interpolated the bands from 283 irreducible k-points. The sums over the Fermi surface are at 300 K, without spin–orbit coupling. The plasma frequency is Drude's, unscreened. All electrons are taken to have one mean free path λ, which isn't calculated. Correlations that make electrons heavier are left out."], "structure": {"cell": {"a": 3.875, "b": 16.635, "c": 11.738}, "sites": [["La", "4a", 0, 0.117, 0], ["La", "4a", 0, 0.1244, 0.3737], ["Cu", "4a", 0, 0.4384, 0.2576], ["Hf", "4a", 0, 0.1884, 0.6791], ["S", "4a", 0, 0.042, 0.6573], ["S", "4a", 0, 0.2964, 0.0301], ["S", "4a", 0, 0.3064, 0.3293], ["S", "4a", 0, 0.3464, 0.6845], ["S", "4a", 0, 0.4971, 0.9274]], "relaxed_in": "r²SCAN", "starting_structure": "a calculated one from the Alexandria database"}, "values": {"plasma_frequency_eV": 2.2, "rms_fermi_velocity_1e5_m_per_s": 4.62, "resistivity_times_mean_free_path_1e-16_ohm_m2": 51.4, "lowest_plasma_frequency_eV": 0.57, "highest_plasma_frequency_eV": 3.31, "resistivity_times_mean_free_path_along_best_axis_1e-16_ohm_m2": 24.7, "resistivity_times_mean_free_path_along_worst_axis_1e-16_ohm_m2": 655}, "ground_state": {"method": "r²SCAN", "program": "dft", "energy_above_hull_meV_per_atom": 76, "magnetic_order": "none"}, "notes_on_the_results": {"notes": ["The plasma frequency is 3.31 eV along a, 1.78 along c and 0.57 along b, with a root mean square of 2.20. On their own k-mesh, these sums have 0.18 states per eV and atom at the Fermi level.", "The resistivity times λ is 24.7 × 10⁻¹⁶ Ω m² along a, 61.3 along c and 655 along b, with a harmonic mean of 51.4."]}, "run_times": {"this_property": ["r²SCAN single point with band energies, 5 runs (18 atoms, 120 k-points): from 60 s (bands at 133 k-points) to 3.0 min (bands at 320 k-points) on 16 vCPUs (Intel Xeon), summing to 8.6 min.", "BoltzTraP2, band interpolation and Boltzmann transport, 3 runs (18 atoms, 4 bands): from 2 s (50 irreducible k-points) to 3 s (283 irreducible k-points) on 4 vCPUs (Intel Xeon), summing to 7 s.", "Together these used 2.3 vCPU-hours."]}}